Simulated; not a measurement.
{"formula": "Sc2CoInC", "space_group": "P4/mmm", "property": "Bader charges", "method": {"name": "r²SCAN, with Bader's analysis of the density", "program": "our DFT code", "known_error": "In our tests on over 100 crystals, our DFT code's and VASP's mean charges of an element differed by 0.01 e in the median, and by about 0.3 e at most, in perchlorates, where our DFT code's match a calculation with all the electrons."}, "notes": ["A Bader charge is not an oxidation state: in a salt it's usually smaller, and in an alloy it also counts how the atoms share the space.", "Our own script averages the atoms' charges, and gives any maximum of the density on a bond between two like atoms of a non-metal or metalloid to those atoms.", "Electrons between the atoms, as in an electride, count as an atom's unless the density has a maximum there.", "The remaining notes are on the crystal's structure and ground state.", "r²SCAN puts the magnetic metals Cr, Fe and Co too low in energy beside many of their compounds, so one that has been made can seem unstable, most of all where that element is among its competing phases.", "r²SCAN can give a metal moments that are too large, or that the real one lacks, and can choose the wrong order."], "structure": {"cell": {"a": 4.59, "c": 3.835}, "sites": [["Sc", "2e", 0, 0.5, 0.5], ["Co", "1a", 0, 0, 0], ["In", "1c", 0.5, 0.5, 0], ["C", "1b", 0, 0, 0.5]], "relaxed_in": "r²SCAN", "starting_structure": "a calculated one from the Alexandria database"}, "values": {"mean_charges_e": {"Sc": 1.56, "Co": 0.01, "In": -1.3, "C": -1.83}, "mean_basin_volumes_Å3": {"Sc": 11.0, "Co": 15.6, "In": 29.4, "C": 13.8}}, "ground_state": {"method": "r²SCAN", "program": "our DFT code", "energy_above_hull_meV_per_atom": 83, "magnetic_order": "antiferromagnetic"}, "run_times": {"this_property": ["Our DFT code, r²SCAN single point with Bader charges (10 atoms, 560 k-points, spin-polarised): 24 s on 16 vCPUs (Intel Xeon)."]}}